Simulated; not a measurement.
{"material": "amorphous SiO₂/largely crystalline HfO₂ with an oxide layer of 50% La and 50% Mo", "family": "dipole layers between amorphous silica and largely crystalline hafnia", "design": {"dopant": "La", "codopant": "Mo", "share": 50}, "added_cations_1e14_per_cm2": {"La": 3.63, "Mo": 3.63}, "method": "Learned potentials made this structure. NEP89 quenched the two films, and PET-MAD relaxed them, and then, with every mass set to 25 u, melted the middle of the stack at 5000 K, held it at 3200 K for 4.5 ps, cooled it to 1400 K in 9 ps and then to 100 K, and relaxed it. r²SCAN at 500 eV (PAW, Γ point, dipole correction) then relaxed it for up to 12 steps, towards 0.12 eV/Å. Atoms tagged 0 stayed where the potentials put them, and those tagged 2 moved as one body. The undoped stacks' and crystalline oxides' values were calculated beforehand in the DFT code, with the same PAW files. A threshold shift is the vacuum step of a blank, which is the same stack with a layer of HfO₂, less this stack's.", "check_against_measurements": "This method missed its check: for six elements, differences between mean shifts were 0.32 V off, where 0.25 was allowed and predicting no change gives 0.44. That supports a large change's direction, and not its size. The other quantities are unchecked. No measured shift was compared for Mo.", "limits": "There is no silicon channel, gate metal or fixed charge, and the layer was put at the interface by hand. The potentials have no explicit long-range electrostatics. PET-MAD's energies favour large dipoles more than r²SCAN's do, so it probably exaggerates differences between layers. The slab's free faces can set its gap. The melt's height is fixed by an assumed volume for each oxide, which the added thickness mostly repeats.", "note": "This is one small glass. Its step scatters from glass to glass by 0.6 to 1.2 V, depending on the layer, so only the mean of many is a prediction. A state's shares are as the DFT code divides it among the atoms, and another division would give other shares.", "zero_of_the_shifts": "The blank only adds HfO₂ to HfO₂, which should shift nothing, yet its vacuum step lies 0.26 ± 0.05 V from that of the stack with no layer, for an unknown cause. So the zero of these shifts is unsure by about that much, and those from the blank were mostly more negative than the measured ones.", "threshold_shift_of_all_cells_V": {"mean": -0.446, "standard_error": 0.066, "cells": 127, "mean_from_the_stack_with_no_layer": -0.179}, "r2SCAN": {"vacuum_step_hafnia_less_silica_eV": -0.701, "slab_gap_eV": 2.536, "highest_filled_state_shares": {"Si": 0.0, "O": 0.95, "Hf": 0.04, "Mo": 0.0, "La": 0.01}, "lowest_empty_state_shares": {"Si": 0.01, "O": 0.36, "Hf": 0.01, "Mo": 0.6, "La": 0.02}, "threshold_shift_V": -0.839, "largest_force_left_eV_per_angstrom": 0.194, "dopants": {"La": {"effective_coordination_number": 5.36, "oxygen_bond_angstrom": 2.439, "share_of_its_oxygens_on_Si": 0.29, "share_of_its_oxygens_on_Hf": 0.57}, "Mo": {"effective_coordination_number": 3.91, "oxygen_bond_angstrom": 1.782, "share_of_its_oxygens_on_Si": 0.12, "share_of_its_oxygens_on_Hf": 0.38}}, "Si_O_Si_bridges": 45, "oxygens_on_one_Si": 6, "O_O_bonds": 0}, "structure_from_the_learned_potentials": {"cell_angstrom": [10.5, 10.5, 31.0], "elements": "Si O Si O O O O Si Si Si O Si Si O O O O O Si O O O Si Si O O Si O O Si Si O Si O O O O O Si O O Si O O O O O Si Si O O O O Si Si O O O O O O Si Si O O O O Si O Si O O O Hf Hf O Hf Hf O Hf Hf O O O O O O O O O Hf Hf Hf O O O O O O O Hf Hf Hf Hf O O O O Hf O O O Hf O O Hf O O O O O Hf O O O O O Hf O O O O Hf O Hf Hf Hf Hf O O O O O Hf O Mo O La O O O La O O O O O Mo O La Mo O O O La O O O Mo O", "tags": "11111001000011011001110101010110000100111000010100101100000111001011101122211121121121111122211112121112121211111212221211212212111211111211122111111111111111111111111111", "positions_angstrom": [[5.97, 6.901, 9.503], [9.32, 9.113, 13.002], [0.534, 3.886, 10.706], [3.162, 1.263, 12.28], [6.757, 9.115, 12.804], [4.228, 0.771, 6.283], [3.615, 0.023, 8.637], [0.748, 6.812, 10.264], [8.544, 1.323, 6.399], [1.654, 8.799, 6.903], [7.317, 7.693, 6.38], [6.32, 3.353, 6.435], [7.058, 1.84, 13.428], [6.878, 3.346, 10.354], [10.498, 6.438, 8.824], [4.679, 7.368, 12.588], [7.612, 0.048, 18.841], [3.289, 8.769, 6.734], [4.272, 9.977, 7.252], [6.461, 7.878, 10.654], [0.754, 0.072, 12.346], [0.444, 6.184, 18.068], [1.027, 1.058, 6.114], [6.24, 2.128, 9.468], [3.034, 5.487, 8.3], [4.813, 1.823, 10.224], [7.544, 6.204, 7.022], [0.163, 8.129, 10.997], [8.376, 9.32, 8.263], [4.602, 0.92, 11.588], [8.155, 3.481, 11.391], [3.107, 3.1, 7.409], [0.102, 6.146, 7.244], [7.594, 2.522, 5.85], [7.888, 10.376, 5.983], [9.47, 3.556, 10.463], [9.104, 5.886, 6.716], [1.35, 9.315, 8.445], [1.641, 1.294, 11.75], [9.462, 10.368, 10.448], [0.624, 5.453, 11.162], [2.081, 4.222, 7.944], [1.308, 1.248, 7.72], [0.946, 4.78, 6.937], [2.177, 1.953, 5.336], [5.051, 9.784, 14.559], [8.712, 1.345, 8.043], [5.566, 8.517, 11.902], [7.343, 9.203, 6.983], [6.665, 4.953, 6.442], [8.208, 2.12, 12.311], [1.139, 9.95, 5.856], [7.09, 0.75, 9.722], [3.611, 6.488, 9.366], [8.544, 0.18, 9.167], [5.803, 9.532, 7.375], [6.145, 2.661, 7.913], [0.892, 7.412, 6.594], [7.179, 6.339, 8.601], [0.838, 7.645, 14.068], [1.385, 3.73, 9.331], [10.175, 9.535, 11.673], [2.012, 0.276, 8.831], [4.918, 3.121, 5.598], [2.368, 7.102, 10.16], [10.025, 1.533, 5.754], [1.687, 0.908, 10.203], [6.676, 9.638, 14.33], [4.907, 5.742, 10.174], [3.613, 2.255, 6.109], [4.673, 7.547, 8.714], [4.725, 9.826, 11.36], [2.165, 9.648, 23.815], [9.171, 7.977, 24.946], [0.432, 5.54, 23.337], [3.664, 3.887, 18.172], [9.226, 2.644, 22.761], [4.188, 0.039, 16.192], [9.181, 4.551, 23.843], [4.117, 5.889, 19.07], [5.572, 7.984, 21.247], [7.422, 6.732, 25.073], [1.884, 3.119, 15.932], [7.45, 3.668, 22.168], [5.669, 1.584, 24.52], [2.122, 1.74, 20.864], [8.9, 6.472, 14.597], [2.784, 7.485, 19.058], [0.797, 3.454, 18.468], [4.033, 1.098, 22.5], [3.912, 0.249, 24.352], [7.413, 0.248, 24.364], [5.669, 7.985, 24.939], [0.335, 6.632, 21.27], [3.936, 3.621, 22.302], [7.388, 0.607, 14.408], [5.561, 7.405, 19.39], [3.924, 9.171, 25.656], [9.076, 1.883, 20.733], [9.172, 1.581, 24.536], [0.329, 0.704, 20.455], [2.317, 2.143, 17.859], [3.519, 0.13, 20.754], [3.932, 5.543, 23.336], [2.09, 5.232, 20.093], [2.171, 1.585, 24.518], [4.024, 6.289, 21.3], [2.16, 7.078, 23.139], [7.392, 3.733, 19.979], [0.835, 0.823, 18.557], [7.382, 8.812, 21.619], [3.76, 8.8, 21.653], [2.166, 2.676, 22.72], [5.682, 4.557, 23.832], [9.255, 4.658, 19.891], [0.411, 0.247, 24.363], [5.662, 7.077, 23.133], [3.921, 6.73, 25.076], [5.892, 4.757, 19.278], [0.417, 9.167, 25.664], [2.921, 4.251, 13.215], [7.696, 0.144, 20.811], [7.411, 9.17, 25.664], [1.716, 9.539, 20.434], [2.181, 4.555, 23.834], [0.422, 6.726, 25.082], [7.414, 6.197, 21.398], [7.437, 5.541, 23.335], [0.434, 3.702, 22.245], [7.421, 1.165, 22.604], [6.715, 3.214, 14.204], [5.67, 9.65, 23.804], [5.848, 1.031, 18.619], [5.538, 10.147, 20.41], [5.521, 3.93, 17.26], [8.943, 7.562, 21.026], [5.667, 2.63, 22.699], [2.168, 7.98, 24.944], [9.544, 9.687, 20.801], [4.95, 6.037, 17.182], [0.349, 1.176, 22.577], [9.174, 7.074, 23.138], [9.165, 9.644, 23.818], [2.251, 7.508, 21.003], [7.755, 4.744, 12.294], [9.763, 8.039, 14.509], [4.518, 4.141, 15.353], [4.522, 7.243, 15.169], [2.335, 0.657, 16.514], [8.821, 7.587, 19.105], [6.992, 2.748, 18.227], [5.298, 4.813, 12.476], [6.14, 2.137, 20.582], [7.38, 4.727, 16.349], [9.976, 8.748, 16.114], [3.713, 0.899, 18.886], [2.433, 5.956, 15.428], [2.79, 4.307, 14.981], [7.255, 8.572, 15.365], [7.197, 8.225, 17.789], [0.476, 4.985, 19.283], [9.3, 3.884, 14.459], [5.662, 1.539, 12.641], [1.038, 2.794, 11.812], [1.439, 9.039, 17.675], [5.535, 9.878, 17.45], [3.253, 8.729, 16.382], [6.288, 5.856, 14.131], [7.864, 4.786, 14.646], [4.965, 1.902, 16.843]]}, "structure_after_r2SCAN": {"cell_angstrom": [10.5, 10.5, 31.0], "elements": "Si O Si O O O O Si Si Si O Si Si O O O O O Si O O O Si Si O O Si O O Si Si O Si O O O O O Si O O Si O O O O O Si Si O O O O Si Si O O O O O O Si Si O O O O Si O Si O O O Hf Hf O Hf Hf O Hf Hf O O O O O O O O O Hf Hf Hf O O O O O O O Hf Hf Hf Hf O O O O Hf O O O Hf O O Hf O O O O O Hf O O O O O Hf O O O O Hf O Hf Hf Hf Hf O O O O O Hf O Mo O La O O O La O O O O O Mo O La Mo O O O La O O O Mo O", "tags": "11111001000011011001110101010110000100111000010100101100000111001011101122211121121121111122211112121112121211111212221211212212111211111211122111111111111111111111111111", "positions_angstrom": [[5.993, 6.955, 9.519], [9.438, 9.213, 13.082], [0.586, 3.964, 10.688], [3.203, 1.41, 12.304], [6.961, 9.367, 12.762], [4.228, 0.771, 6.283], [3.615, 0.023, 8.637], [0.776, 6.869, 10.248], [8.544, 1.323, 6.399], [1.654, 8.799, 6.903], [7.317, 7.693, 6.38], [6.32, 3.353, 6.435], [7.186, 2.23, 13.353], [6.949, 3.41, 10.147], [10.498, 6.438, 8.824], [4.919, 7.588, 12.755], [8.01, 0.531, 19.02], [3.289, 8.769, 6.734], [4.272, 9.977, 7.252], [6.45, 8.008, 10.631], [0.822, 0.139, 12.317], [0.931, 6.748, 18.296], [1.027, 1.058, 6.114], [6.266, 2.138, 9.448], [3.034, 5.487, 8.3], [4.855, 1.895, 10.239], [7.544, 6.204, 7.022], [0.193, 8.176, 11.002], [8.376, 9.32, 8.263], [4.676, 1.121, 11.67], [8.169, 3.763, 11.153], [3.107, 3.1, 7.409], [0.102, 6.146, 7.244], [7.594, 2.522, 5.85], [7.888, 10.376, 5.983], [9.539, 3.743, 10.306], [9.104, 5.886, 6.716], [1.35, 9.315, 8.445], [1.69, 1.376, 11.734], [9.47, 10.387, 10.458], [0.74, 5.518, 11.162], [2.081, 4.222, 7.944], [1.308, 1.248, 7.72], [0.946, 4.78, 6.937], [2.177, 1.953, 5.336], [5.447, 10.084, 14.672], [8.712, 1.345, 8.043], [5.726, 8.726, 11.948], [7.343, 9.203, 6.983], [6.665, 4.953, 6.442], [8.267, 2.489, 12.185], [1.139, 9.95, 5.856], [7.088, 0.743, 9.719], [3.633, 6.514, 9.334], [8.544, 0.18, 9.167], [5.803, 9.532, 7.375], [6.145, 2.661, 7.913], [0.892, 7.412, 6.594], [7.179, 6.339, 8.601], [1.011, 8.008, 14.157], [1.455, 3.73, 9.344], [10.222, 9.584, 11.701], [2.012, 0.276, 8.831], [4.918, 3.121, 5.598], [2.39, 7.186, 10.085], [10.025, 1.533, 5.754], [1.755, 0.962, 10.192], [7.041, 9.974, 14.263], [4.909, 5.84, 10.235], [3.613, 2.255, 6.109], [4.713, 7.536, 8.654], [4.829, 10.018, 11.499], [2.624, 10.232, 23.992], [9.63, 8.561, 25.123], [0.891, 6.124, 23.514], [4.11, 4.442, 18.396], [9.671, 3.232, 22.942], [4.608, 0.494, 16.265], [9.64, 5.135, 24.02], [4.627, 6.455, 19.276], [6.056, 8.546, 21.42], [7.881, 7.316, 25.251], [2.294, 3.587, 16.18], [7.901, 4.266, 22.317], [6.129, 2.169, 24.697], [2.57, 2.282, 21.07], [9.272, 6.785, 15.166], [3.303, 8.071, 19.227], [1.348, 4.032, 18.771], [4.497, 1.674, 22.684], [4.372, 0.833, 24.53], [7.873, 0.833, 24.541], [6.128, 8.569, 25.116], [0.765, 7.198, 21.428], [4.393, 4.197, 22.487], [7.642, 0.993, 14.274], [6.072, 7.967, 19.545], [4.383, 9.755, 25.833], [9.502, 2.475, 20.875], [9.631, 2.165, 24.713], [0.769, 1.276, 20.644], [2.796, 2.66, 18.058], [3.957, 0.662, 20.98], [4.391, 6.128, 23.513], [2.573, 5.888, 20.338], [2.63, 2.169, 24.695], [4.542, 6.853, 21.463], [2.62, 7.662, 23.316], [7.88, 4.194, 20.12], [1.281, 1.386, 18.744], [7.827, 9.43, 21.85], [4.214, 9.335, 21.845], [2.626, 3.257, 22.901], [6.141, 5.142, 24.01], [9.694, 5.209, 20.038], [0.87, 0.831, 24.54], [6.122, 7.661, 23.31], [4.381, 7.314, 25.254], [6.402, 5.276, 19.419], [0.876, 9.751, 25.841], [3.181, 4.459, 13.385], [8.108, 0.732, 20.995], [7.87, 9.754, 25.841], [2.135, 10.083, 20.634], [2.64, 5.139, 24.011], [0.881, 7.31, 25.26], [7.858, 6.849, 21.6], [7.896, 6.125, 23.512], [0.891, 4.287, 22.414], [7.899, 1.767, 22.794], [6.941, 3.631, 14.135], [6.13, 10.234, 23.981], [6.234, 1.498, 18.779], [5.963, 10.68, 20.588], [5.914, 4.406, 17.445], [9.392, 8.189, 21.227], [6.128, 3.208, 22.88], [2.627, 8.564, 25.121], [9.969, 10.282, 20.992], [5.44, 6.546, 17.342], [0.776, 1.763, 22.754], [9.634, 7.658, 23.315], [9.624, 10.228, 23.995], [2.712, 8.06, 21.164], [7.699, 5.123, 11.833], [9.982, 8.39, 14.751], [4.895, 4.764, 15.462], [4.846, 7.63, 15.358], [2.79, 1.106, 16.744], [9.266, 8.197, 19.295], [7.349, 3.19, 18.402], [5.534, 5.193, 12.598], [6.603, 2.641, 20.779], [7.82, 4.854, 16.472], [10.37, 9.237, 16.268], [4.148, 1.431, 19.122], [2.733, 6.406, 15.426], [3.138, 4.73, 15.121], [7.783, 9.026, 15.317], [7.689, 8.771, 17.913], [0.946, 5.572, 19.533], [9.533, 4.384, 14.108], [5.721, 1.864, 12.69], [1.048, 2.862, 11.794], [1.852, 9.592, 17.85], [5.963, 10.4, 17.532], [3.668, 9.205, 16.5], [6.848, 6.296, 14.164], [8.167, 5.16, 14.776], [5.256, 2.419, 16.997]]}, "run_times": ["melt and quench of 2 cells with the learned potential PET-MAD, 64 runs (170 atoms): 2,538 to 6,444 s each on 4 vCPUs (AMD EPYC, Intel Xeon).", "r²SCAN relaxation, 128 runs (170 atoms): 143 to 1,009 s each on 16 vCPUs (AMD EPYC, Intel Xeon).", "HSE06 single point, 4 runs (170 atoms): 505 to 1,265 s each on 16 vCPUs (AMD EPYC, Intel Xeon)."]}